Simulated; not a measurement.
{"formula": "AgZn3GaS5", "space_group": "P1", "property": "point defect", "of": {"defect": "Mg on Ga's site", "site": ["Ga", "1a", 0.0052, 0.1915, 0.6002]}, "method": {"name": "HSE06 supercell at one k-point, with the atoms held where r²SCAN left them after a search in PBEsol, and corrected for its size", "program": "VASP 6.6.1, with our DFT code for the band gap and the permittivities, and pydefect 0.10.1 for the correction", "known_error": "Only two deep acceptors' levels were checked, which were 0.06 and 0.13 eV deeper than measured; it binds localised holes less deeply than our study in r²SCAN, by up to 2 eV in the widest gaps."}, "notes": ["Charges from +1 to −1 were calculated, in a supercell of 80 atoms whose images lie 12.0 Å apart. There, at one mean-value k-point, away from Γ, VASP relaxed eleven defect structures with PBEsol, and then, with r²SCAN, the best at each charge that the defect held. A relaxation stops, often at its first step in the second functional, once it is predicted to gain under 4 meV more in the first or 8 meV in the second, and that gain is counted. One that runs out of steps may have up to 50 meV left. The size correction (after Kumagai and Oba) uses a static permittivity of 8.5 to 8.9 by axis. Of two sites it is on the one that is lowest at a charge of −1, by 0.14 eV in PBEsol. Its other charges were started only there, and on another site its levels may differ.", "This Mg has no valence electron left to give once the defect's charge is −1, so at +1 the further holes are on the host's atoms. Only the nearest neighbours are listed, so longer bonds may be left out.", "The remaining notes are on the crystal's structure and ground state.", "r²SCAN puts Cu's and Ag's filled d levels too high, so such a compound's gap is typically 0.6 to 1.1 eV too narrow, and can close."], "caution": "Some of these results are doubtful; see the notes after them.", "structure": {"cell": {"a": 6.339, "b": 6.667, "c": 10.193, "alpha": 70.97, "beta": 90, "gamma": 89.96}, "sites": [["Ag", "1a", 0, 0, 0], ["Ag", "1a", 0.4981, 0.1329, 0.4015], ["Zn", "1a", 0.0056, 0.7866, 0.407], ["Zn", "1a", 0.0064, 0.4077, 0.1982], ["Zn", "1a", 0.497, 0.3434, 0.9973], ["Zn", "1a", 0.5087, 0.9243, 0.8072], ["Zn", "1a", 0.512, 0.5241, 0.6027], ["Zn", "1a", 1.0029, 0.596, 0.8029], ["Ga", "1a", 0.0052, 0.1915, 0.6002], ["Ga", "1a", 0.5057, 0.7268, 0.2027], ["S", "1a", 0.1007, 0.1283, 0.4016], ["S", "1a", 0.1356, 0.5154, 0.6051], ["S", "1a", 0.1349, 0.3567, 1.0011], ["S", "1a", 0.1393, 0.9303, 0.784], ["S", "1a", 0.1457, 0.7206, 0.2161], ["S", "1a", 0.6025, 0.9985, 0.0085], ["S", "1a", 0.6338, 0.6, 0.7976], ["S", "1a", 0.6369, 0.7737, 0.4], ["S", "1a", 0.6377, 0.4181, 0.1877], ["S", "1a", 0.6456, 0.1926, 0.6179]], "relaxed_in": "r²SCAN", "starting_structure": "a calculated one from the Materials Project"}, "values": {"host_band_gap_eV": 2.85, "stable_charges": null, "transition_levels": [{"charges": "+1/-1", "above_valence_band_eV": null, "below_conduction_band_eV": null}]}, "ground_state": {"method": "r²SCAN", "program": "our DFT code", "energy_above_hull_meV_per_atom": 13, "magnetic_order": "none"}, "notes_on_the_results": {"notes": ["VASP then ran HSE06 on three of the defect's structures and on the perfect cell, with the atoms held. Those are the states that were stable in r²SCAN or might become so, and the hybrid hasn't tested any other charge. The valence-band top is the perfect cell's highest level, moved by r²SCAN's step from its k-point to the true top, and the gap of 2.9 eV is HSE06's by our DFT code.", "As the Fermi level rises through the gap, the defect's charge seems to go from +1 to −1. (+1/−1) isn't settled: at a charge of 0, the study in r²SCAN, with self-interaction taken out, traps its hole, and the hybrid binds it less than that study does, and by under 0.6 eV if at all, on a structure from that study. Whatever that state's energy, the charges +1 and −1 cross 0.25 eV above the valence-band top and 2.61 eV below the conduction-band bottom, so the acceptor level is at least that deep. The charge of +1 may not be stable at all, since the state at a charge of 0 may lie lower.", "Counting from the valence-band top, the study from r²SCAN's energies, in the same gap, has (0/−1) at 0.38 eV. That study's energy at a charge of 0 isn't plain r²SCAN's, whose self-interaction tends to spread a carrier. The trapped hole's energy is taken from its orbital, as calculated in the same structure without that carrier.", "At a charge of −1, it has 4 S at 2.39 to 2.44 Å, where Ga had 4 S at 2.27 to 2.33 Å. At a charge of +1, it has 4 S at 2.32 to 2.46 Å, where Ga had 4 S at 2.27 to 2.33 Å, and lies 0.5 Å off the site, and one S atom has moved 1.1 Å off its site, and two S have formed a bond of 2.14 Å.", "With self-interaction taken out, the study in r²SCAN traps a hole 0.38 eV from the valence-band top, at a charge of 0. Methods can differ by half an eV or more on such a carrier, even on one structure.", "These further numbers aren't settled. A state at a charge of 0 isn't counted, since a carrier is bound less than in r²SCAN with its self-interaction taken out. If it is counted, then by HSE06's own states, at +1, 0 and −1, the metastable (0/−1) lies 0.17 eV above the valence-band top. The energy of so spread a hole depends on the cell. At its one k-point, the perfect crystal's highest filled level lies 0.15 eV below the valence-band top, and the hole gains up to 0.08 eV by exchange with itself.", "No starting structure put a second hole into the first one's distortion, so a state with two may lie lower than any here, which would deepen its level or add one.", "HSE06 often makes so wide a gap too narrow, by a few tenths of an eV or, in the widest, by over 2 eV, so levels may lie further from one edge or both than is given, and one just inside the true gap may be missed."]}, "run_times": {"this_property": ["Our DFT code, r²SCAN single point (20 atoms, 24 k-points): 15 s on 4 vCPUs (AMD EPYC 9R45).", "Our DFT code, HSE06 single point (20 atoms, 24 k-points): 3.4 min on 16 vCPUs (AMD EPYC).", "Our DFT code, r²SCAN single point with band energies (20 atoms, 75 k-points, bands at 4 k-points): 51 s on 4 vCPUs (AMD EPYC 9R45).", "Our DFT code, r²SCAN DFPT Γ-point phonons, permittivity and Born charges with their ground state (20 atoms, 36 k-points, further k-points of its own for the field's response): 3.8 min on 16 vCPUs (AMD EPYC).", "pydefect, finite-size charge corrections, 17 runs: 2 to 4 s each on 4 vCPUs, summing to 42 s.", "Its runs, timed or not, include those on the perfect crystal, and the semilocal search for the defect's structures."]}}